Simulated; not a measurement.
{"formula": "Sr2Bi2O2Se3", "space_group": "C2/m", "property": "point defect", "of": {"defect": "interstitial H"}, "method": {"name": "r²SCAN supercell at one k-point, searched from several starting structures in PBEsol, corrected for its size, and set against HSE06's band edges", "program": "VASP 6.6.1, with our DFT code for the band edges and the permittivity, and pydefect 0.10.1 for the correction", "known_error": "This sort of defect wasn't checked systematically, but donors' levels deeper than 0.1 eV were 0.4 eV from measured ones on average, and anion vacancies' 0.6 eV; formation energies were 0.5 eV off for Schottky and Frenkel pairs, nearly all in halides, and a like calculation of neutral oxygen vacancies was 0.8 eV off."}, "notes": ["Charges from +1 to −1 were calculated, in a supercell of 54 atoms whose images lie 10.2 Å apart. There, at one mean-value k-point, away from Γ, VASP relaxed eleven defect structures with PBEsol, and then, with r²SCAN, the best at each charge that the defect held. A relaxation stops, often at its first step in the second functional, once it is predicted to gain under 4 meV more in the first or 8 meV in the second, and that gain is counted. One that runs out of steps may have up to 50 meV left. The size correction (after Kumagai and Oba) uses a static permittivity of 12 to 83 by axis.", "Only its likeliest places were calculated, so a lower one may have been missed. Only the nearest neighbours are listed, so longer bonds may be left out.", "The remaining notes are on the crystal's structure and ground state.", "Without spin–orbit coupling, the gap in r²SCAN of a compound of Pb, Bi or Po can be far wider than the real one, as it is in PbTe and Bi₂Te₃.", "With spin–orbit coupling a gap in r²SCAN is usually too narrow, so it needn't be nearer the real one than the gap without."], "values": {"host_band_gap_eV": 1.69, "stable_charges": [1, -1], "transition_levels": [{"charges": "+1/-1", "above_valence_band_eV": 1.28, "below_conduction_band_eV": 0.41}], "formation_energy_with_fermi_level_at_valence_band_top_eV": {"+1": -0.02, "-1": 2.53}, "formation_energy_with_fermi_level_in_mid_gap_eV": 0.82, "growth_for_these_energies": {"favours_the_defect": "most", "chemical_potentials_from_elements_at_0_K_eV": {"H": -0.71}, "in_equilibrium_with": ["H₂ gas at 1000 K and 1 bar"]}}, "structure": {"cell": {"a": 13.566, "b": 4.101, "c": 9.581, "beta": 123.17}, "sites": [["Sr", "4i", 0.1069, 0, 0.3977], ["Bi", "4i", 0.3086, 0, 0.8624], ["O", "4i", 0.3126, 0, 0.6479], ["Se", "2a", 0, 0, 0], ["Se", "4i", 0.3714, 0, 0.2858]], "relaxed_in": "r²SCAN", "starting_structure": "a measured one from the Crystallography Open Database"}, "ground_state": {"method": "r²SCAN", "program": "our DFT code", "energy_above_hull_meV_per_atom": 0, "magnetic_order": "none"}, "notes_on_the_results": {"notes": ["Aligned by the mean electrostatic potential, HSE06's valence-band top lies 0.18 eV below r²SCAN's, and its conduction-band bottom 0.03 eV above r²SCAN's, whose gap is 1.48 eV with the supercell's settings. These values leave out spin–orbit coupling, which narrows the ground state's gap by 0.45 eV. Unless it is said below, a deep level stays put while those edges move, so its depth changes by that edge's shift.", "The level (+1/−1) takes more than one electron at once (negative U), and there the charge 0 lies 0.41 eV higher by a hydrogen-like estimate.", "At a charge of +1, it has 1 O at 0.97 Å. At a charge of −1, it has 1 O at 0.97 Å, and one Bi atom has moved 1.0 Å away from it.", "In r²SCAN the lowest state at a charge of −1 came from the proton's own structure, and lies 0.48 eV below the best from the other starting structures. From +1 to that state the H stays bonded to O, and one Bi–Se bond lengthens from 2.98 to 3.58 Å.", "H is bonded at −1 as it is at +1, so it isn't a hydride there, and the two electrons are on the host.", "H₂ is taken as no richer than at 1000 K and 1 bar, and all else is at 0 K. Steam and hydrogen's other gaseous compounds are counted only as solids at 0 K, so in a crystal that hydrogen reduces easily the true formation energy is higher. With the Fermi level less than 0.02 eV above the valence-band top its energy is below zero, so it would form until it had pushed the Fermi level back.", "The remaining notes are on the crystal's structure and ground state.", "The crystal's relaxation began in space group P2_1/c with 18 atoms in the primitive cell, and ended within 0.03 Å of the higher symmetry of space group C2/m."]}, "run_times": {"this_property": ["Our DFT code, r²SCAN single point (9 atoms, 48 k-points): 8 s on 4 vCPUs (AMD EPYC).", "Our DFT code, HSE06 single point with band energies (9 atoms, 81 k-points, bands at 5 k-points): 2.6 min on 16 vCPUs (AMD EPYC).", "Our DFT code, r²SCAN single point with band energies (9 atoms, 108 k-points, bands at 4 k-points): 24 s on 4 vCPUs (AMD EPYC).", "Our DFT code, r²SCAN DFPT Γ-point phonons, permittivity and Born charges with their ground state (9 atoms, 81 k-points, 375-point k-mesh for the density and further k-points of its own for the field's response): 1.9 min on 16 vCPUs (AMD EPYC).", "pydefect, finite-size charge corrections, 12 runs: 2 to 4 s each on 4 vCPUs (AMD EPYC), summing to 34 s.", "Its runs, timed or not, include those on the perfect crystal, and any on an element, but not those behind its hull of competing phases."]}}